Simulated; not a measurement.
{"film": "amorphous In–Ga–Zn oxide (In:Ga:Zn = 2:1:3)", "defect": "an oxygen vacancy", "method": "Plane-wave PAW DFT in VASP 6.6.1, with the potentials In_d, Ga_d_GW, Zn, O and H, at 450 eV, in a periodic amorphous cell of about 72 metal atoms, made self-consistent at the one k-point (¼, ¼, ¼). Each run begins with a rough one in PBEsol, which in a charged cell gives a BRMIX warning, as it starts from neutral atoms. Every run is a single point at a structure that r²SCAN relaxed in our DFT code, in a cell that a learned potential had quenched. A defect's structure is a minimum from a search about one site. It needn't be the lowest there, nor its charge the stable one. The cell has one defect for about 100 O, and a uniform background cancels any charge. Its O are matched to the perfect film's by the least movement, which also names any vacant site, and a distance from the defect is from the nearest of that site and its H. r²SCAN and LAK are meta-GGAs, and HSE06 is a screened hybrid. A shift is a core electron's binding energy, as XPS sees it, less its element's mean in the perfect cell. An initial-state shift has no hole, and is that of the depth of r²SCAN's 1s level, for the metals too. A shift with the hole comes from the cost in total energy of taking an electron from one atom's O 1s, In 3d, Ga 2p or Zn 2p shell and out of the cell, while the valence electrons relax, without spin, and the atoms and the other core electrons are held. That cost less the 1s level's depth is set against its mean over eight O, or two atoms of that metal, drawn at random from the perfect cell, and the difference is added to the initial-state shift. A defect's cell is aligned with the perfect one on the levels of the half of the atoms that lie furthest from the defect. The atoms described are any hydroxyl's O, the nearest metal to any H on metal and, where electrons are trapped, the nearby metal or pair of metals whose spheres gain most s electrons in r²SCAN. Beside an H, those must also match the metals that hold the electrons in our DFT code. If that leaves no O or no metal, the most changed one is added, which is that within 4 Å whose 1s level the defect moves most, up or down. In, Ga and Zn count as bonded to O within 2.65, 2.35 and 2.5 Å, and to H within 2.45, 2.2 and 2.25, and H to O within 1.3.", "film's_making": "The film is modelled by 7 cubic, periodic and stoichiometric cells of 162 atoms, with no surface and no hydrogen of their own. A learned potential cooled each from a melt, at 10 K/ps from 1,900 to 700 K, at no pressure. 3 more of this film's cells were dropped for beginning to crystallise. r²SCAN relaxed the cells to zero pressure, though a cube keeps a shear stress of about 1 GPa, and aged them: it put a vacancy (neutral, and +2) or a proton at each O, or a hydride beside each metal atom, relaxed, undid that and relaxed again, and kept any form that was over 0.04 eV lower with no O–O or metal–metal bond. A wider search can still find lower ones. A sputtered or ALD film isn't made so, and its structure may differ.", "known_errors": "An initial-state shift can have the wrong sign beside a defect: in our first 450 or so defects, r²SCAN's hole added 0.4 to 1.0 eV at a hydroxyl, and took 0.3 to 1.0 eV from a metal with trapped electrons, 0.2 ± 0.1 from a hydride's metal and 0.1 ± 0.2 from an O beside a vacancy. Beside a charged defect that was alone, with no free carriers, the shifts would be roughly 0.2 eV higher for each positive charge and lower for each negative one, which can be 100% of them, and that isn't added. The few drawn atoms leave the zero of the shifts with a hole unsure by about 0.04 eV, or 8% of a shift of 0.5 eV. In five defects' cells, a cutoff of 600 eV or four k-points moved r²SCAN's shifts by at most 0.01 eV, or 2% of their mean size. Between gases, such shifts were within about 5% of those of PySCF with all electrons, though each metal had only two or three gases. No larger cell was tried, and no second code has repeated a film.", "lab_check": "Against hydroxyls' measured O 1s shifts in eight crystalline hydroxides and oxyhydroxides, r²SCAN's were 14% (0.16 eV) off on average, mostly too small, which passes our bar of 25%. LAK's and HSE06's were 12% off. In amorphous InGaZnO₄, ZnGa₂O₄ and ZnAl₂O₄, seven separations of O 1s from a metal's line, less the same in that metal's own oxide, were 92% (0.23 eV) off in r²SCAN, which misses that bar, though the sources themselves scatter by 0.1 to 0.3 eV. The shifts of metal–metal bonds in GaSe and InSe had the right sign and were 33% too small, but are too few for a test. No shift at a vacancy or a hydride was checked.", "series": "XPS shifts: oxygen vacancies in amorphous In–Ga–Zn oxide (In:Ga:Zn = 2:1:3)", "cell": {"name": "cell 7, site 72", "atoms_with_no_defect": "In24 Ga12 Zn36 O90", "side_Å": 12.76, "film's_density_g/cm³": 6.06}, "charge": "0", "metals_about_the_vacant_site_in_the_perfect_film": "InGaZn", "atoms_within_4_Å_of_the_defect_or_described_below,_by_their_numbers_in_this_cell,_xyz_in_Å": "the vacant site: 0.00 0.00 0.00; Ga 31: 0.30 0.65 -1.49; Zn 45: 1.34 -0.90 0.44; In 5: -0.33 0.45 2.17; O 89: -0.06 -0.80 -2.71; O 147: -1.85 -1.05 1.88; O 135: 0.88 -2.71 -0.15; O 106: -1.04 2.41 1.20; In 2: -2.66 -1.30 -0.08; O 81: -2.82 0.81 -0.45; O 143: 1.21 -1.09 2.49; O 153: -0.81 1.96 -2.23; O 90: 1.53 1.72 2.08; Zn 38: -1.77 2.64 -0.71; Zn 58: 1.07 -2.33 -2.03; O 152: 1.83 1.02 -2.54; O 78: 3.26 -0.53 0.23; Ga 25: 0.71 3.11 1.12; O 130: 1.05 3.49 -0.59; Zn 52: 3.40 0.08 -1.72; O 141: -2.59 -2.11 -1.99", "atoms": [{"line": "O 1s of atom 147", "is": "the most changed O within 4 Å", "neighbours_(and_how_many_O_each_metal_has)": "In at 2.13 Å (5 O), In at 2.16 Å (5 O), In at 2.23 Å (6 O), In at 2.27 Å (6 O)", "from_the_defect_Å": 2.84, "in_the_perfect_film": "In at 2.11 Å (5 O), In at 2.17 Å (6 O), In at 2.17 Å (6 O), In at 2.22 Å (6 O)", "moved_from_there_Å": 0.08, "initial-state_shift_in_r²SCAN_eV": 0.28, "of_which_the_change_from_the_perfect_film_eV": 0.26, "shift_with_the_hole_eV": {"r²SCAN": 0.0, "LAK": 0.01, "HSE06": 0.04}}, {"line": "Ga 2p of atom 31", "is": "a metal with a share of the trapped electrons", "neighbours": "O at 1.87, 1.90 and 1.93 Å; nearest metal Zn at 2.69 Å", "from_the_defect_Å": 1.65, "in_the_perfect_film": "O at 1.82, 1.84, 1.84 and 1.90 Å; nearest metal Ga at 2.85 Å", "moved_from_there_Å": 0.25, "s_electrons_gained_in_r²SCAN": 0.09, "initial-state_shift_in_r²SCAN_eV": 0.08, "of_which_the_change_from_the_perfect_film_eV": 0.22, "shift_with_the_hole_eV": {"r²SCAN": -0.59, "LAK": -0.61, "HSE06": -0.66}}], "other_atoms_within_4_Å": {"columns": "the atom (and its neighbours), its distance from the defect in Å, its initial-state shift in r²SCAN, and the change in that from the perfect film, in eV", "rows": ["Zn 45 (3 O, was 4 O) 1.68 0.74 0.86", "In 5 (5 O, was 6 O) 2.25 0.49 0.43", "O 89 (Ga2Zn2) 2.83 -0.06 -0.11", "O 135 (GaZn2) 2.85 -0.12 -0.02", "O 106 (InGaZn2) 2.88 0.55 0.22", "In 2 (5 O) 2.96 0.08 0.05", "O 81 (In2Zn2) 2.97 0.24 0.08", "O 143 (In2Zn2) 2.98 0.25 0.09", "O 153 (InGaZn) 3.08 -0.47 -0.15", "O 90 (In2GaZn) 3.10 0.35 0.04", "Zn 38 (4 O) 3.26 0.00 0.01", "Zn 58 (4 O) 3.27 -0.01 -0.10", "O 152 (Ga2Zn2) 3.30 -0.59 -0.07", "O 78 (InZn3) 3.31 0.08 -0.09", "Ga 25 (4 O) 3.38 -0.14 0.07", "O 130 (GaZn2) 3.69 -0.23 0.00", "Zn 52 (5 O) 3.81 -0.61 -0.03", "O 141 (InZn3) 3.89 0.12 0.06"]}, "initial-state_shifts_in_r²SCAN_of_the_cell's_89_O": {"mean_change_from_the_perfect_film_of_the_12_within_4_Å_eV": 0.03, "greatest_eV": {"here": 0.88, "at_the_same_sites_in_the_perfect_film": 0.89}, "number_over_+0.8_eV": {"here": 1, "at_the_same_sites_in_the_perfect_film": 1}}, "mean_seconds_for_one_hole_on_16_vCPUs,_with_the_last_two_starting_from_r²SCAN's_orbitals": {"the start in PBEsol": 220, "r²SCAN": 392, "LAK": 494, "HSE06": 2700}, "run_times": ["r²SCAN ground state, with core levels and field gradients, in VASP, 2 runs (161 to 162 atoms): 465 to 653 s each on 16 vCPUs (AMD EPYC, Intel Xeon).", "single points with a core hole in r²SCAN, then LAK, then HSE06, in VASP, 2 runs (161 atoms): 3,460 to 4,156 s each on 16 vCPUs (AMD EPYC, Intel Xeon).", "LAK ground state, with core levels and field gradients, in VASP (161 atoms): 778 s on 16 vCPUs (AMD EPYC).", "HSE06 ground state, with core levels and field gradients, in VASP (161 atoms): 2,456 s on 16 vCPUs (Intel Xeon)."]}